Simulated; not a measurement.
{"formula": "SnVF2", "space_group": "C2/m", "property": "relaxed structure and formation energy", "method": {"name": "r²SCAN+U+rVV10 (U = 1 eV on V)", "program": "dft", "known_error": "On oxides and halides with a U in our tests, it missed measured formation enthalpies by 0.03 eV per atom and volumes by 2% on average; but in 131 F-rich crystals, r²SCAN+rVV10, mostly without a U, made every volume smaller than the measured one, by 6% on average. Its competing phases and elements may have used any of our builds. Put on one zero, their energies agreed within 0.13 meV per atom in nine of ten, but about one magnetic run in fifty ended in another state."}, "notes": ["The values with spin–orbit coupling rest on a further run, with no atom moved and the spins started along c. All the others leave it out.", "The hull is built from a list of measured and predicted phases of these elements, in the same method. Most of those were relaxed by a learned potential and then loosely by DFT, which in a few left the potential's cell as it was.", "The energies of the metals with a U, and of O₂, F₂ and Cl₂, each have a shift that is fitted to measured formation enthalpies.", "In our tests on fluorides of Cr and Co, the method favoured the metal's higher valence by about 0.2 eV per metal atom, which bears on the energy above the hull.", "The states at the Fermi level are averaged over about 0.1 eV.", "The formation energy is relative to grey Sn, V's fitted energy and F₂'s fitted energy.", "Our list of phases has no other structure of this formula, so none was compared.", "A non-collinear magnetic order, of which none was calculated, may be lower.", "r²SCAN+U+rVV10 can choose the wrong magnetic order, or give one to a crystal that really has none.", "With a U, an order of the d orbitals can distort a crystal far more than it really does."], "caution": "Some of these results are doubtful; see the notes after them.", "structure": {"cell": {"a": 5.451, "b": 3.22, "c": 8.767, "beta": 102.74}, "sites": [["Sn", "2a", 0, 0, 0], ["V", "2d", 0, 0.5, 0.5], ["F", "4i", 0.2036, 0, 0.6148]], "relaxed_in": "r²SCAN+U+rVV10 (U = 1 eV on V)", "before_relaxation": {"source": "a calculated one from the Alexandria database", "space_group": "R-3m", "cell": {"a": 3.266, "c": 28.126}, "sites": [["Sn", "3a", 0, 0, 0], ["V", "3b", 0, 0, 0.5], ["F", "6c", 0, 0, 0.1318]]}}, "values": {"formation_energy_eV_per_atom": -1.978, "energy_above_hull_meV_per_atom": 268, "band_gap_eV": 0.0, "states_at_fermi_level_per_eV_per_atom": 0.17, "unenhanced_sommerfeld_coefficient_mJ_per_K2_per_mol_of_atoms": 0.39, "density_g_per_cm3": 4.59, "volume_Å3_per_atom": 18.77, "magnetic_order": "antiferromagnetic", "kind_of_order_is_decided_in_this_method": true, "net_moment_μB_per_formula_unit": 0.0, "formation_energy_with_spin_orbit_eV_per_atom": -1.979, "band_gap_with_spin_orbit_eV": 0.0, "states_at_fermi_level_with_spin_orbit_per_eV_per_atom": 0.17, "dimensions_of_bonding": 2, "is_polar": false, "nearest_neighbours_Å": {"V–F": 2.08, "Sn–Sn": 3.17}, "neighbours": {"Sn": "6 Sn (4 at 3.17 and 2 at 3.22 Å)", "V": "6 F at 2.08 Å [VF₆ octahedron, angles 79 to 101°]", "F": "3 V at 2.08 Å"}, "shortest_distances_of_other_pairs_Å": {"V–V": 3.17}, "lowest_mixture_of_other_formulas": [{"formula": "VF2", "space_group": "P4_2/mnm", "share_of_atoms": 0.75, "formation_energy_eV_per_atom": -2.994, "structure_is_from": "the Materials Project"}, {"formula": "Sn", "share_of_atoms": 0.25}], "energy_above_that_mixture_meV_per_atom": 268}, "notes_on_the_results": {"notes": ["DFT reaches this structure both by itself and after a learned potential has taken the relaxation's first steps. No distortion of lower symmetry was looked for, except any that an order of spins or orbitals brings, so the crystal may be unstable against one.", "The crystal's relaxation began in space group R-3m with 4 atoms in the primitive cell, and didn't keep that symmetry.", "Through its 6 F, V shares edges with 6 V. That count leaves out Sn.", "The strongest bonds, judged by their lengths, form layers, and the shortest contact between those is Sn–F at 3.77 Å.", "Occupations of the d shells' natural orbitals, out of 1 for each spin, with U = 1 eV on V: V, majority 0.99 × 3, 0.12, 0.11 and minority 0.10 × 2, 0.04, 0.03 × 2.", "The electrons with a U may settle in several states, and this is the lowest that a search found in this cell. The orbitals with a U have less symmetry than the starting structure, and the atoms were free to follow.", "Its electrons could fill whole bands, but these overlap the next by at least 1.19 eV.", "The crystal comes out as a metal with its U, which suits insulators: a U favours moments, and an order of charges or orbitals that would open a gap can be missed."]}, "run_times": {"relaxation_and_ground_state": ["The learned potential PET-OMat, first guess at the structure, which DFT may not use (4 atoms): 8 s on 4 vCPUs (Intel Xeon).", "r²SCAN+U+rVV10 single point, 18 runs: from 4 s (4 atoms, 98 k-points, spin-polarised) to 19 s (4 atoms, 1,600 k-points, spin-polarised, light settings) on 4 vCPUs (AMD EPYC), summing to 3.1 min.", "r²SCAN+U+rVV10 single point, 9 runs (spin-polarised, light settings): from 7 s (16 atoms, 108 k-points) to 33 s (16 atoms, 400 k-points) on 16 vCPUs (AMD EPYC), summing to 1.9 min.", "r²SCAN+U+rVV10 search for the lowest filling of the orbitals, 5 runs (spin-polarised, light settings): from 6 s (4 atoms, 25 k-points) to 33 s (8 atoms, 25 k-points) on 4 vCPUs (AMD EPYC), summing to 76 s.", "r²SCAN+U+rVV10 relaxation, 14 runs (spin-polarised): from 8 s (4 atoms, 675 k-points, 5 steps) to 2.2 min (8 atoms, 594 k-points, 28 steps) on 16 vCPUs (AMD EPYC), summing to 10 min.", "r²SCAN+U+rVV10 relaxation, 2 runs (4 atoms, spin-polarised): 9 s (242 k-points, 2 steps) and 12 s (169 k-points, 6 steps) on 4 vCPUs (AMD EPYC).", "r²SCAN+U+rVV10 single point with band energies (8 atoms, 1,728 k-points, bands at 404 k-points, spin-polarised): 51 s on 16 vCPUs (AMD EPYC).", "r²SCAN+U+rVV10 single point with density of states (8 atoms, 162 k-points, 1,296-point k-mesh for the density of states, spin-polarised): 13 s on 16 vCPUs (AMD EPYC).", "r²SCAN+U+rVV10+SOC single point with density of states (8 atoms, 162 k-points, 1,296-point k-mesh for the density of states): 58 s on 16 vCPUs (AMD EPYC).", "Together these used 4.1 vCPU-hours."]}}